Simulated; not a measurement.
{"formula": "ZnReF6", "space_group": "R-3", "property": "magnetic ground state among collinear orders", "method": {"name": "r²SCAN", "program": "dft", "known_error": "On insulators without a U in our tests, it told rightly whether a magnet has a net moment or is an antiferromagnet in 124 of 135, missed measured ordered moments by 0.4 μB on average, and gave an order to 9 of 22 that really have none. Its competing phases and elements may have used any of our builds. Put on one zero, their energies agreed within 0.13 meV per atom in nine of ten, but about one magnetic run in fifty ended in another state."}, "notes": ["The moments are spins alone, and a site's is that within a sphere whose radius is about 0.4 of its atom's shortest bond. That holds only a third to three quarters of a 4d or 5d ion's spin.", "The values with spin–orbit coupling rest on a further run, with no atom moved and the spins started along c. All the others leave it out.", "With spin–orbit coupling a gap in r²SCAN is usually too narrow, so it needn't be nearer the real one than the gap without.", "The magnetic orders were compared without spin–orbit coupling, which is strong on Re, and can change which is lowest."], "caution": "Some of these results are doubtful; see the notes after them.", "structure": {"cell": {"a": 5.08, "c": 13.919}, "sites": [["Zn", "3a", 0, 0, 0], ["Re", "3b", 0, 0, 0.5], ["F", "18f", 0.0059, 0.3688, 0.2488]], "relaxed_in": "r²SCAN", "starting_structure": "a calculated one, made by putting other elements into a structure from the Materials Project or the Crystallography Open Database and relaxing it with the learned potential PET-OMat"}, "values": {"magnetic_order": "antiferromagnetic", "kind_of_order_is_decided_in_this_method": true, "net_moment_μB_per_formula_unit": 0.0, "site_moments_μB": {"Re": [1.49, -1.49], "F": [0.07, -0.07]}, "with_spin_orbit": {"sizes_of_spin_moments_μB": {"Re": 1.46}}, "without_it_on_the_same_k_points": {"sizes_of_spin_moments_μB": {"Re": 1.49}}, "list_of_orders": [{"order": "the ground state's order (spins opposed in 2/3 of the Re–Re pairs at 5.08 Å and 1/3 at 5.49 Å)", "energy_meV_per_magnetic_atom": -0.6}, {"order": "spins opposed in 2/3 of the Re–Re pairs at 5.08 Å and 2/3 at 5.49 Å", "energy_meV_per_magnetic_atom": -0.4}, {"order": "parallel spins", "energy_meV_per_magnetic_atom": 0}, {"order": "spins opposed in none of the Re–Re pairs at 5.08 Å and all at 5.49 Å", "energy_meV_per_magnetic_atom": 0.5}]}, "ground_state": {"method": "r²SCAN", "program": "dft", "energy_above_hull_meV_per_atom": 0}, "notes_on_the_results": {"notes": ["By their coarse meshes of k-points, the list's energies can be several meV off.", "Spins are opposed in 2/3 of the Re–Re pairs at 5.08 Å and in 1/3 at 5.49 Å. The spins form alternating (101) layers, 4.2 Å apart.", "This is the lowest state found from five collinear starts. The list's distances and energies, per Re, are from rougher runs with fewer k-points, on the structure relaxed from parallel spins. With the full k-points, and relaxed only where that promised a gain, this state lies 0.6 meV per Re below parallel spins. Relaxing this order promised next to no gain, so its structure is the one to which the parallel start relaxed. The list leaves out the state without moments, which lies at +1968.", "Without a U, the gap in r²SCAN of a compound with moments on an open d shell can be several times too narrow."]}}